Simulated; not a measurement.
{"formula": "BaPtGe3", "space_group": "I4mm", "property": "Raman spectrum", "method": {"name": "harmonic modes at Γ, from force constants by perturbation theory in r²SCAN", "program": "The DFT code, with our own scripts for the modes and their symmetries", "known_error": "In our tests on 8 metals, half of 23 measured Raman lines were met within 2.1%, but three were 13 to 15% off."}, "notes": ["Only a few kinds of bond are examined in naming a mode's motion, so it may also stretch others.", "The lines' areas aren't calculated.", "The k-points can move a metal's low modes far: in our tests a denser mesh raised one by half in one metal, and made a large imaginary one real in another.", "The values leave out spin–orbit coupling."], "caution": "Some of these results are doubtful; see the notes after them.", "structure": {"cell": {"a": 4.588, "c": 10.292}, "sites": [["Ba", "2a", 0, 0, 0], ["Pt", "2a", 0, 0, 0.3507], ["Ge", "2a", 0, 0, 0.5993], ["Ge", "4b", 0, 0.5, 0.2453]], "relaxed_in": "r²SCAN", "starting_structure": "a measured one from the Crystallography Open Database"}, "values": {"lines_allowed_by_symmetry": 8, "strongest_line_cm-1": null, "strongest_line_percent_of_area": null, "strongest_line_efficiency_1e-9_per_cm_per_sr": null, "total_efficiency_1e-9_per_cm_per_sr": null, "lines": [{"frequency_cm-1": 96, "symmetry": "E", "kinetic_energy_and_motion": "Pt 44%, Ba 38%, Ge 19%"}, {"frequency_cm-1": 110, "symmetry": "A1", "kinetic_energy_and_motion": "Ba 64%, Pt 31%"}, {"frequency_cm-1": 115, "symmetry": "E", "kinetic_energy_and_motion": "Ge 70%, Ba 27%"}, {"frequency_cm-1": 148, "symmetry": "E", "kinetic_energy_and_motion": "Ge 90%"}, {"frequency_cm-1": 149, "symmetry": "B1", "kinetic_energy_and_motion": "Ge 100%"}, {"frequency_cm-1": 156, "symmetry": "A1", "kinetic_energy_and_motion": "Ge 62%, Pt 33%; stretches Pt–Ge"}, {"frequency_cm-1": 195, "symmetry": "E", "kinetic_energy_and_motion": "Ge 82%, Pt 18%; stretches Pt–Ge"}, {"frequency_cm-1": 212, "symmetry": "A1", "kinetic_energy_and_motion": "Ge 93%"}], "optical_modes_by_where_symmetry_allows_them": {"Raman": "B1", "Raman and infrared": "3A1 + 4E"}}, "ground_state": {"method": "r²SCAN", "program": "dft", "energy_above_hull_meV_per_atom": 0, "magnetic_order": "none"}, "notes_on_the_results": {"notes": ["In r²SCAN the crystal has no gap, so any laser would be in resonance.", "A separate calculation of its harmonic spectrum, by frozen waves, found no imaginary mode at its own wavevectors."]}, "run_times": {"this_property": ["r²SCAN DFPT Γ-point phonons with their ground state (5 atoms, 864 k-points): 5.1 min on 16 vCPUs (AMD EPYC)."]}}